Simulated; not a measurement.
{"formula": "Mn2GeSe4", "space_group": "Pnma", "property": "band gap and magnetic moments under pressure", "method": {"name": "r²SCAN, from cells of slightly less and more volume with the shape and atoms relaxed, at 0 K", "program": "dft", "known_error": "In our tests of r²SCAN on nine mostly stiff crystals without moments, the gap's dE/d ln V was on average 1.0 eV from the measured one and its dE/dP 7 meV per GPa, though a soft crystal's error per GPa can be many times that, and those tests say nothing of a magnet's slopes."}, "notes": ["The remaining notes are on the crystal's structure and ground state.", "A non-collinear magnetic order, of which none was calculated, may be lower.", "r²SCAN can choose the wrong magnetic order, or give one to a crystal that really has none."], "caution": "The crystal's structure or ground state is in some doubt; see the notes after the results.", "values": {"gap_slope_with_pressure_meV_per_GPa": -56.5, "gap_slope_with_log_volume_eV": 2.84, "least_direct_gap_slope_with_log_volume_eV": 2.54, "log_moment_slope_with_log_volume": 0.17, "hydrostatic_bulk_modulus_GPa": 50.3}, "structure": {"cell": {"a": 13.373, "b": 7.771, "c": 6.324}, "sites": [["Mn", "4a", 0, 0, 0], ["Mn", "4c", 0.2309, 0.25, 0.4962], ["Ge", "4c", 0.4119, 0.25, 0.9121], ["Se", "4c", 0.0732, 0.25, 0.7472], ["Se", "4c", 0.4074, 0.25, 0.2823], ["Se", "8d", 0.1686, 0.5128, 0.2458]], "relaxed_in": "r²SCAN", "starting_structure": "a measured one from the Crystallography Open Database"}, "ground_state": {"method": "r²SCAN", "program": "dft", "energy_above_hull_meV_per_atom": 6, "band_gap_eV": 0.6, "magnetic_order": "antiferromagnetic"}, "notes_on_the_results": {"notes": ["With 2% less and more volume (steps of 0.02 in ln V), and the shape and atoms relaxed, in the same magnetic order, the pressure changes by +1.05 and −0.96 GPa, which is a bulk modulus of 50.3 GPa. Each 1% of volume changes a by 0.37%, b by 0.41% and c by 0.22%.", "The r²SCAN gap changes by −59 meV when squeezed and by +55 meV when stretched, so dE/d ln V is 2.84 eV and dE/dP is −56.5 meV per GPa.", "The least direct gap changes by −54 meV when squeezed and by +48 meV when stretched, so its dE/d ln V is 2.54 eV and its dE/dP is −50.4 meV per GPa.", "The integral of the spin density's size, which is 1.37 μB per atom, changes by −0.36% when squeezed and by +0.34% when stretched, so d ln m/d ln V is 0.17.", "The remaining notes are on the crystal's structure and ground state.", "Without a U, the gap in r²SCAN of a compound with moments on an open d shell can be several times too narrow."]}, "run_times": {"this_property": ["r²SCAN relaxation in a fixed cell, 6 runs (28 atoms, 72 k-points, spin-polarised): from 45 s (1 step) to 1.9 min (5 steps) on 16 vCPUs (AMD EPYC), summing to 8.2 min.", "r²SCAN single point with band energies, 3 runs (28 atoms, 72 k-points, spin-polarised): from 71 s (bands at 41 k-points) to 75 s (bands at 40 k-points) on 16 vCPUs (AMD EPYC), summing to 3.6 min.", "Together these used 3.2 vCPU-hours."]}}